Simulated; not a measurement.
{"formula": "ZnS", "space_group": "P6_3mc", "property": "the elastic constants, and the bulk, shear and Young's moduli", "method": {"name": "small strains, starting from the crystal as relaxed in rVV10", "program": "VASP 6.6.1", "run_in": "rVV10", "as_run": ["VASP strained the relaxed crystal, in rVV10."], "in_general": "The cell is strained slightly along each independent direction, its atoms are relaxed, and the elastic constants are read from the stresses, in the ground state's own method and magnetic order. The moduli are Hill's means for a dense polycrystal at 0 K. They say how a perfect crystal gives at first, and nothing of when it yields or breaks. Our DFT code, VASP or ABINIT gives the forces and stresses, and our own scripts fit the constants to them. Outside our DFT code they also relax the atoms, and they correct VASP's stress for its cutoff."}, "notes": ["VASP strained the relaxed crystal, in rVV10."], "values": {"bulk_modulus_in_GPa": 70, "shear_modulus_in_GPa": 32, "Young's_modulus_in_GPa": 83}, "structure": {"cell": {"a": 3.852, "c": 6.33}, "sites": [["Zn", "2b", "1/3", "2/3", 0], ["S", "2b", "1/3", "2/3", 0.3738]], "relaxed_in": "rVV10", "starting_structure": "a measured one from the Crystallography Open Database"}, "notes_on_the_results": {"notes": ["Elastic constants in GPa (atoms relaxed under strains of about 1%, x along a and y in the plane of a and b): C₁₁ = 115, C₁₂ = 53.2, C₁₃ = 39.0, C₃₃ = 137, C₄₄ = 26.4.", "A polycrystal, by Hill's mean: bulk modulus 70.0 GPa, shear modulus 31.7 GPa, Young's modulus 82.7 GPa, Poisson's ratio 0.30."]}, "run_times": {"this_calculation": ["The learned potential PET-OMat, finite-difference Hessian to precondition DFT's relaxation, 4 runs (4 atoms): 10 s each on 4 vCPUs (AMD EPYC), summing to 40 s.", "VASP, rVV10 relaxation in a fixed cell for the elastic constants, 4 runs (4 atoms, 320 k-points): from 32 s (2 steps) to 97 s (3 steps) on 16 vCPUs (AMD EPYC), summing to 4.0 min.", "Together these used 66 vCPU-minutes."]}}